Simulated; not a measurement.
{"formula": "GdMo2SbO9", "space_group": "C2/c", "property": "electric field gradients and quadrupole couplings", "method": {"name": "r²SCAN", "program": "dft", "known_error": "In our tests on 74 crystals, none a known magnet or with a U, 83 quadrupole couplings lay typically 10% from the measured ones, but small ones can be far off, and in four salts with nearly degenerate d orbitals Fe's Mössbauer splittings were mostly 1.6 to 3 times too large."}, "notes": ["The gradients are for atoms at rest. Vzz is the tensor's principal value of largest size. A coupling is the size of eQVzz/h, for the isotope's tabulated quadrupole moment Q (Stone, IAEA, INDC(NDS)-0833, 2021). A site's number counts its element's sites in the structure's order.", "Spin–orbit coupling is left out, which can move the gradients at and beside Gd and Sb. In our tests it moved some heavy elements' by next to nothing, and Bi's in Bi₂Se₃ by over half.", "The gradient at Gd1 and Gd2 is less sure than the known error says: in our tests on three metals, Gd's was 0.4 to 1.6 times the measured one.", "The gradients are those of the magnetic state, whose order, uneven filling of the orbitals or slight distortion can give a site a gradient or an asymmetry that the structure's symmetry forbids. Where it makes a site's atoms differ, the largest is given. An NQR line leaves out the hyperfine field of that order, which would split it.", "The remaining notes are on the crystal's structure and ground state.", "In a wide-gap oxide of Ti, V, Nb, Ta, Mo or W, the gap in r²SCAN is typically 0 to 15% below the measured edge of absorption, by our tests.", "r²SCAN can choose the wrong magnetic order, or give one to a crystal that really has none."], "caution": "Some of these results are doubtful; see the notes after them.", "values": {"sites": {"Gd1": {"Vzz_1e21_V_per_m2": 6.63, "asymmetry": 0.26, "isotope": "155Gd", "quadrupole_coupling_size_MHz": 204, "highest_NQR_line_MHz": 103}, "Gd2": {"Vzz_1e21_V_per_m2": 5.12, "asymmetry": 0.11, "isotope": "155Gd", "quadrupole_coupling_size_MHz": 157, "highest_NQR_line_MHz": 78.8}, "Mo1": {"Vzz_1e21_V_per_m2": 8.36, "asymmetry": 0.26, "isotope": "95Mo", "quadrupole_coupling_size_MHz": 4.45, "highest_NQR_line_MHz": 1.32}, "Mo2": {"Vzz_1e21_V_per_m2": 1.64, "asymmetry": 0.34, "isotope": "95Mo", "quadrupole_coupling_size_MHz": 0.873, "highest_NQR_line_MHz": 0.256}, "Sb": {"Vzz_1e21_V_per_m2": -39.9, "asymmetry": 0.04, "Vzz_axis": "at 38° to its shortest bond (to O)", "isotope": "121Sb", "quadrupole_coupling_size_MHz": 524, "highest_NQR_line_MHz": 157}, "O1": {"Vzz_1e21_V_per_m2": 6.52, "asymmetry": 0.88, "isotope": "17O", "quadrupole_coupling_size_MHz": 4.03, "highest_NQR_line_MHz": 1.09}, "O2": {"Vzz_1e21_V_per_m2": -2.35, "asymmetry": 1.0, "isotope": "17O", "quadrupole_coupling_size_MHz": 1.45, "highest_NQR_line_MHz": 0.384}, "O3": {"Vzz_1e21_V_per_m2": 2.56, "asymmetry": 0.26, "isotope": "17O", "quadrupole_coupling_size_MHz": 1.58, "highest_NQR_line_MHz": 0.469}, "O4": {"Vzz_1e21_V_per_m2": -2.39, "asymmetry": 0.75, "isotope": "17O", "quadrupole_coupling_size_MHz": 1.48, "highest_NQR_line_MHz": 0.407}, "O5": {"Vzz_1e21_V_per_m2": -3.12, "asymmetry": 0.8, "isotope": "17O", "quadrupole_coupling_size_MHz": 1.93, "highest_NQR_line_MHz": 0.528}, "O6": {"Vzz_1e21_V_per_m2": 2.45, "asymmetry": 0.55, "isotope": "17O", "quadrupole_coupling_size_MHz": 1.52, "highest_NQR_line_MHz": 0.432}, "O7": {"Vzz_1e21_V_per_m2": 1.83, "asymmetry": 0.83, "isotope": "17O", "quadrupole_coupling_size_MHz": 1.13, "highest_NQR_line_MHz": 0.308}, "O8": {"Vzz_1e21_V_per_m2": 3.81, "asymmetry": 0.55, "isotope": "17O", "quadrupole_coupling_size_MHz": 2.36, "highest_NQR_line_MHz": 0.672}, "O9": {"Vzz_1e21_V_per_m2": 8.74, "asymmetry": 0.09, "isotope": "17O", "quadrupole_coupling_size_MHz": 5.41, "highest_NQR_line_MHz": 1.62}}}, "structure": {"cell": {"a": 12.985, "b": 14.243, "c": 10.792, "beta": 123.8}, "sites": [["Gd", "4e", 0, 0.1252, 0.25], ["Gd", "4e", 0, 0.6725, 0.25], ["Mo", "8f", 0.1537, 0.1063, 0.0272], ["Mo", "8f", 0.2468, 0.1877, 0.6964], ["Sb", "8f", 0.1348, 0.4835, 0.5353], ["O", "8f", 0.0183, 0.4422, 0.6005], ["O", "8f", 0.0798, 0.0156, 0.8999], ["O", "8f", 0.0838, 0.213, 0.9367], ["O", "8f", 0.1197, 0.2625, 0.2757], ["O", "8f", 0.1371, 0.0876, 0.1771], ["O", "8f", 0.1404, 0.1638, 0.5075], ["O", "8f", 0.18, 0.2677, 0.7559], ["O", "8f", 0.1886, 0.4083, 0.9248], ["O", "8f", 0.2105, 0.4221, 0.1998]], "relaxed_in": "r²SCAN", "starting_structure": "a calculated one from the Materials Project"}, "ground_state": {"method": "r²SCAN", "program": "dft", "energy_above_hull_meV_per_atom": 0, "magnetic_order": "ferromagnetic", "kind_of_order_is_decided_in_this_method": false}, "notes_on_the_results": {"notes": ["Among the atoms of Sb, Vzz lies along 2 different directions.", "By Löwdin's projections, Sb's p orbital along the axis of Vzz holds 0.84 electrons, and the two across it 0.49 each on average. These counts move charge from anions to cations, so they compare only between sites with like neighbours, and to about 0.03 electron. In our tests such counts followed large changes of a gradient, but not always those of about 10%.", "Where the asymmetry is near 1, Vzz's sign and axis say little.", "The remaining notes are on the crystal's structure and ground state.", "The magnetic order is undecided, since the lowest states are too close to rank with confidence."]}, "run_times": {"this_property": ["r²SCAN single point with electric field gradients (52 atoms, 48 k-points, spin-polarised): 3.2 min on 16 vCPUs (AMD EPYC).", "r²SCAN single point (52 atoms, 48 k-points, spin-polarised): 4.2 min on 16 vCPUs (AMD EPYC).", "Together these used 2.0 vCPU-hours."]}}